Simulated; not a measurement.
{"series": "Guests put into the same voids of amorphous Ti₃₇Al₂₇C₃₆, in which only the guest changes", "guest": "Re", "host": "amorphous Ti₃₇Al₂₇C₃₆", "what": "One extra Re atom, put in turn into each cell's roomiest void and the roomiest that lies 4.5 Å or more from that, and the lowest way that was found out of the place in which it comes to rest. That can be the site of a host atom, which it has pushed away. These are single hops, often uphill or with neighbours moving too, and not a path across the film.", "method": "Plane-wave PAW DFT in our DFT code, in neutral cells at the host's own lattice, with a Gaussian smearing of 0.1 eV and no vibrational terms. r²SCAN relaxed the atoms to about 0.025 eV/Å, and ran climbing-image elastic bands to 0.06, at the one k-point (¼, ¼, ¼) and without the program's default test that a top has only one unstable direction. Its energies are single points with a search for lower electronic states, on a shifted 2×2×2 mesh, with a smooth cutoff centred on 510 eV, and are extrapolated to no smearing. PBEsol and RPBE have the same structures, scaled to the host's volume in that functional, with no relaxation or search of their own, so a very low barrier can come out negative. They start from r²SCAN's state, or for a foreign guest from V to Ni afresh, with a moment on it.", "search": "The learned potential PET-MAD-S 1.6 let the guest fall, up to six times, to any lower state that it found within 2 Å or behind a barrier under 0.3 eV. It then pulled it in up to 16 directions until it rested in a well 2 Å or more away, and relaxed up to six of those paths. r²SCAN ran up to four of the lowest. From r²SCAN's start, another learned potential then made bands to up to 32 points around the guest, and r²SCAN ran up to three of the lowest. Where r²SCAN met a lower start, both searches proposed again from there, for up to six rounds in all. r²SCAN's lowest band from the last start that moves the guest 1.8 Å or more is given, with any that ends in a well preferred.", "definitions": "The solution energy is the cell's with the guest, less the host's and that of an atom of the guest's element. Where the host relaxed to a lower state once the guest was taken out, that state is the reference (host_settled_by_eV). The barrier is the path's top over its start, and the top over the element is the sum of those two. Any settling of the glass along the path counts in its top and end. Where the guest's resting place includes the chief moves of a still lower state, which the same cell reached once a guest was taken out in another run, that one is the reference (host_settled_in_another_run_by_eV). An element's reference is its crystal, relaxed in each functional: hexagonal close-packed Re. A rate is (kT/h) exp(−barrier/kT), with that prefactor assumed, for a guest that is already at the start. It ignores the hop back, and so is no rate of diffusion. Neighbours lie within 0.45 Å of the sum of the two covalent radii. Charges and volumes are Bader's, and are null where the program warned of unstable basins at or beside the guest, and for Be, whose charges proved erratic. Moments are Hirshfeld's, and in a host that is otherwise no magnet a small one on the cell alone may be an artefact. atoms_near lists those within 3.6 Å of the guest, by their x, y and z from it in Å. band is at the one k-point, and gives each image's distance of the guest from its start in Å, and its energy in eV. Of the other bands, an unfinished one was usually stopped as too high, so its top is no saddle, and one to no well ends under 0.05 eV below its top. band's_warnings are the program's own codes. estimated_change_at_a_relaxed_volume_eV comes from the pressures and the bulk modulus, and isn't included in any value.", "lab_check": "This missed its check. It rests on three loose measurements of Cu's activation energy, with a mark of 25% on average. The last probably includes the energy of solution, and our mean top over the element is 58% under it. We found no value that we could use for amorphous Ta–N, Ta–Si–N, Ti–Si–N, W–N or a carbide. In 32 scored cases in metallic glasses the same barrier was on average 53% off, and too low in all. So these single hops' barriers and rates shouldn't be taken for those of long-range diffusion. No solution energy was checked.", "known_errors": "Sites differ, so in nitrides and carbides a case's mean solution energy has a standard error of about 0.24 eV (34% of its typical size), and its mean barrier one of 0.23 eV (18%). In other hosts those are 0.16 eV (26%) and 0.18 eV (16%). A missed path leaves a barrier too high, and a missed site leaves a solution energy too high and usually its barrier too low. A settling of the glass that no run exposed counts as binding, and leaves a solution energy too low. The later rounds of the search lowered the first round's top by over 0.1 eV in 161 of 791 voids. In 5% of hops the motion across the top is chiefly the host's, so the barrier of the guest's own step may differ. In 15 cases, a search twice as hard from another seed moved 90 solution energies by a mean of 0.24 eV (31% of their mean size): 22 down and 14 up by over 0.1 eV, and at worst by 2.0. It moved 88 barriers by a mean of 0.29 eV (22% of their mean size): 22 down and 24 up by over 0.1 eV, and at worst by 2.5. It moved those 15 cases' mean barriers by a mean of 0.16 eV (12% of their mean size). Going from the one k-point to the mesh moved 1309 barriers of voids and vacancies by a mean of 0.05 eV (5% of their mean size), and a 3×3×3 mesh then moved 16 voids' barriers by a mean of 0.02 eV (1% of their mean size). VASP's r²SCAN, on the same structures, differed from 23 barriers by a mean of 0.005 eV (0.5% of their mean size). The test of a top's order left 13 voids' barriers unchanged, 12 of them in metallic glasses. Three more, in trial cells of nitrides, gave no comparison, as the repeat found a lower start. No larger cell was tried.", "the_host": {"cells": "3 periodic cells with no surface, chosen from four or five for a low energy and no strong Bragg peak, though so small a cell can be partly ordered or demixed. Learned potentials quenched them from the melt (NEP89, under 1 GPa, at about 8 and 10 K/ps; PET-MAD-S 1.6 at about 200 K/ps). The learned PET-MAD-S 1.6 annealed each briefly and kept whichever of 550 or more local disturbances, swaps of unlike atoms among them, lowered it, and r²SCAN relaxed it to about zero stress. Such a glass can still settle further, and a deposited film can be more porous, less pure or crystalline.", "atoms_in_a_cell": {"Al": 30, "C": 40, "Ti": 40}, "in_r²SCAN_without_spin": {"density_g_cm3": 3.9, "one_cell's_rough_bulk_modulus_GPa": 140, "states_at_the_Fermi_level_per_eV_and_atom": 0.38}}, "over_the_voids": {"solution_energy_eV": {"count": 6, "mean": {"r²SCAN": 0.13, "PBEsol": 0.06, "RPBE": 0.18}, "r²SCAN's_range": [-0.52, 1.25], "r²SCAN's_standard_error": 0.33, "methods'_agreement_beyond_0.05_eV": {"on_each_member's_sign": {"agree": 6, "disagree": 0}, "on_each_pair's_order": {"agree": 9, "disagree": 6}}}, "barrier_eV": {"count": 6, "mean": {"r²SCAN": 1.29, "PBEsol": 1.35, "RPBE": 1.21}, "r²SCAN's_range": [0.98, 1.67], "r²SCAN's_standard_error": 0.09, "methods'_agreement_beyond_0.05_eV": {"on_each_member's_sign": {"agree": 6, "disagree": 0}, "on_each_pair's_order": {"agree": 13, "disagree": 0, "too_close_to_tell": 2}}}, "top_over_the_element_eV": {"count": 6, "mean": {"r²SCAN": 1.42, "PBEsol": 1.41, "RPBE": 1.39}, "r²SCAN's_range": [0.51, 2.5], "r²SCAN's_standard_error": 0.35, "methods'_agreement_beyond_0.05_eV": {"on_each_member's_sign": {"agree": 6, "disagree": 0}, "on_each_pair's_order": {"agree": 14, "disagree": 1}}}}, "voids": [{"cell": 1, "solution_energy_eV": {"r²SCAN": -0.25, "PBEsol": -0.39, "RPBE": -0.15}, "barrier_eV": {"r²SCAN": 1.39, "PBEsol": 1.52, "RPBE": 1.35}, "top_over_the_element_eV": {"PBEsol": 1.12, "RPBE": 1.2}, "end_over_start_eV": {"r²SCAN": 0.2, "PBEsol": 0.48, "RPBE": 0.29}, "log10_of_the_hop's_rate_per_s": {"100 °C": {"r²SCAN": -5.9, "PBEsol": -7.6, "RPBE": -5.3, "spread": 2.3}, "400 °C": {"r²SCAN": 2.7, "PBEsol": 1.8, "RPBE": 3.1, "spread": 1.3}}, "host_settled_by_eV": {"r²SCAN": 0.21}, "in_r²SCAN": {"start's_distance_from_the_void_Å": 1.0, "at_the_start": {"neighbours": {"Al": {"count": 5, "shortest_Å": 2.62, "mean_Å": 2.66}, "C": {"count": 1, "shortest_Å": 2.07, "mean_Å": 2.07}, "Ti": {"count": 6, "shortest_Å": 2.49, "mean_Å": 3.06}}, "charge_e": null, "moment_μB": 0.0, "atoms_near": "C 0.15 1.57 1.35; Ti -0.73 1.78 -1.58; Al -2.15 -0.67 -1.34; Al -0.55 -2.55 -0.34; Al 2.36 -0.55 -1.07; Al -2.26 -0.83 1.21; Al -0.29 0.17 2.68; Ti 2.13 1.08 1.75; Ti -1.98 2.00 1.08; Ti 1.95 -2.37 0.77; Ti 0.74 3.25 0.22; Ti 1.25 1.04 -2.98; C 3.28 -0.66 0.90"}, "host_atoms_displaced_over_1_Å_at_the_start": {"C": 1, "Ti": 1}, "rise_in_the_cell's_pressure_on_insertion_GPa": 0.57, "estimated_change_at_a_relaxed_volume_eV": {"solution_energy": -0.01, "barrier": -0.01}, "at_the_top": {"neighbours": {"Al": {"count": 5, "shortest_Å": 2.46, "mean_Å": 2.6}, "Ti": {"count": 3, "shortest_Å": 2.69, "mean_Å": 2.78}}, "charge_e": null, "moment_μB": 0.0, "atoms_near": "Al -0.13 -2.45 0.23; Al -1.98 0.58 -1.34; Al -2.17 0.43 1.25; Ti 0.08 2.52 -0.93; Ti 2.24 -1.26 0.80; Al -0.06 1.40 2.37; Al 2.47 0.57 -1.09; Ti -0.53 -1.25 2.65; C 0.52 2.93 1.25; Al -1.76 -1.96 -2.20; C 2.98 -1.41 -1.24; Ti 1.28 -2.14 -2.55; Ti -0.52 0.22 -3.54"}, "moving_most_across_the_top": "the guest", "at_the_end": {"neighbours": {"Al": {"count": 5, "shortest_Å": 2.41, "mean_Å": 2.64}, "C": {"count": 1, "shortest_Å": 2.31, "mean_Å": 2.31}, "Ti": {"count": 6, "shortest_Å": 2.57, "mean_Å": 2.87}}, "charge_e": null, "moment_μB": 0.0}, "jump_Å": 2.09, "neighbours_left_behind": 5, "other_atoms_that_moved_over_1_Å": ["Al 2.0"], "band": [[0.0, 0.0], [0.1, 0.06], [0.5, 0.25], [0.8, 0.48], [1.3, 1.32], [1.7, 0.74], [1.8, 0.37], [1.8, 1.16], [1.9, 0.96], [2.0, 0.3], [2.1, 0.21]], "other_bands'_tops_eV": ["1.32", "1.62", "1.83 (unfinished)", "2.04 (unfinished)", "2.09 (unfinished)"], "moved_with_spin": false, "rise_in_the_cell's_pressure_from_start_to_top_GPa": 0.14}}, {"cell": 1, "took_the_site_of_a_host_atom": "Al", "solution_energy_eV": {"r²SCAN": 1.25, "PBEsol": 0.81, "RPBE": 0.98}, "barrier_eV": {"r²SCAN": 1.25, "PBEsol": 1.31, "RPBE": 1.16}, "top_over_the_element_eV": {"r²SCAN": 2.5, "PBEsol": 2.13, "RPBE": 2.14}, "end_over_start_eV": {"r²SCAN": 0.41, "PBEsol": 0.45, "RPBE": 0.55}, "log10_of_the_hop's_rate_per_s": {"100 °C": {"r²SCAN": -4.0, "PBEsol": -4.8, "RPBE": -2.8, "spread": 2.0}, "400 °C": {"r²SCAN": 3.8, "PBEsol": 3.3, "RPBE": 4.4, "spread": 1.1}}, "host_settled_in_another_run_by_eV": {"r²SCAN": 0.55}, "in_r²SCAN": {"start's_distance_from_the_void_Å": 2.3, "at_the_start": {"neighbours": {"Al": {"count": 3, "shortest_Å": 2.46, "mean_Å": 2.52}, "C": {"count": 4, "shortest_Å": 2.13, "mean_Å": 2.23}, "Ti": {"count": 6, "shortest_Å": 2.56, "mean_Å": 2.87}}, "charge_e": -1.3, "volume_Å³": 21.9, "moment_μB": 0.0, "atoms_near": "C 0.36 2.09 -0.21; C -2.05 -0.03 0.85; C -1.35 0.07 -1.82; C 1.62 -0.05 -1.63; Al 1.09 -0.27 2.19; Al 0.64 -2.33 0.76; Ti -1.85 1.75 -0.27; Al 0.24 1.36 -2.17; Ti 0.11 -1.81 -2.02; Ti 2.51 1.26 -0.12; Ti -2.28 -1.48 -0.75; Ti -1.63 -1.46 2.26; Ti 0.06 2.62 1.77; Al 2.52 -1.70 -0.92; C 1.16 -3.21 -1.01"}, "host_atoms_displaced_over_1_Å_at_the_start": {"Al": 2, "C": 2, "Ti": 1}, "rise_in_the_cell's_pressure_on_insertion_GPa": 1.69, "estimated_change_at_a_relaxed_volume_eV": {"solution_energy": -0.02, "barrier": 0.0}, "at_the_top": {"neighbours": {"Al": {"count": 4, "shortest_Å": 2.5, "mean_Å": 2.74}, "C": {"count": 2, "shortest_Å": 2.05, "mean_Å": 2.06}, "Ti": {"count": 6, "shortest_Å": 2.52, "mean_Å": 2.93}}, "charge_e": -1.42, "volume_Å³": 24.0, "moment_μB": 0.0, "atoms_near": "C -2.02 -0.33 -0.14; C 0.64 1.68 -1.03; Al 0.32 -2.44 -0.45; Ti -1.63 1.38 -1.33; Al 1.80 -1.37 1.20; Ti 0.18 2.38 0.95; Ti -1.64 -1.86 1.30; Al -2.27 1.01 1.39; Al 0.63 0.85 -2.88; Ti 2.74 0.90 -1.05; C -1.07 -0.25 -2.89; C 0.41 -1.59 2.74; Ti -2.08 -1.74 -1.76; Ti -0.84 -0.07 3.26; C -1.81 2.88 0.58; C 0.34 1.52 3.08"}, "moving_most_across_the_top": "the guest", "at_the_end": {"neighbours": {"Al": {"count": 4, "shortest_Å": 2.41, "mean_Å": 2.63}, "C": {"count": 4, "shortest_Å": 2.15, "mean_Å": 2.25}, "Ti": {"count": 6, "shortest_Å": 2.5, "mean_Å": 2.88}}, "charge_e": null, "moment_μB": 0.0}, "jump_Å": 2.18, "neighbours_left_behind": 5, "other_atoms_that_moved_over_1_Å": ["Al 2.1", "Ti 1.2", "Al 1.1"], "band": [[0.0, 0.0], [0.0, 0.04], [0.2, 0.19], [0.5, 0.63], [1.1, 1.2], [1.4, 0.53], [1.8, 0.46], [1.9, 0.38], [2.0, 0.54], [2.1, 0.43], [2.2, 0.34]], "band's_warnings": ["neb_end_point"], "other_bands'_tops_eV": ["1.20", "1.47 (unfinished)", "2.01 (unfinished)", "1.88 (unfinished)"], "moved_with_spin": false, "rise_in_the_cell's_pressure_from_start_to_top_GPa": -0.01}}, {"cell": 2, "solution_energy_eV": {"r²SCAN": -0.47, "PBEsol": -0.33, "RPBE": -0.22}, "barrier_eV": {"r²SCAN": 0.98, "PBEsol": 0.96, "RPBE": 0.9}, "top_over_the_element_eV": {"r²SCAN": 0.51, "PBEsol": 0.63, "RPBE": 0.68}, "end_over_start_eV": {"r²SCAN": 0.33, "PBEsol": 0.52, "RPBE": 0.38}, "log10_of_the_hop's_rate_per_s": {"100 °C": {"r²SCAN": -0.3, "PBEsol": -0.1, "RPBE": 0.7, "spread": 1.0}, "400 °C": {"r²SCAN": 5.8, "PBEsol": 5.9, "RPBE": 6.4, "spread": 0.6}}, "in_r²SCAN": {"start's_distance_from_the_void_Å": 0.2, "at_the_start": {"neighbours": {"Al": {"count": 8, "shortest_Å": 2.48, "mean_Å": 2.73}, "C": {"count": 1, "shortest_Å": 2.25, "mean_Å": 2.25}, "Ti": {"count": 3, "shortest_Å": 2.54, "mean_Å": 2.63}}, "charge_e": null, "moment_μB": 0.0, "atoms_near": "C 1.94 1.13 -0.04; Al -2.32 0.84 -0.25; Ti 1.59 0.02 -1.98; Al 0.18 -2.29 -1.17; Al -0.94 0.44 2.37; Al 0.04 -1.97 1.70; Ti 0.41 2.48 0.82; Ti 1.86 0.25 1.93; Al -1.38 -0.36 -2.42; Al -0.52 2.08 -1.87; Al -2.25 -1.74 -0.01; Al 2.35 -1.96 0.23"}, "host_atoms_displaced_over_1_Å_at_the_start": {}, "rise_in_the_cell's_pressure_on_insertion_GPa": 0.92, "estimated_change_at_a_relaxed_volume_eV": {"solution_energy": -0.03, "barrier": 0.01}, "at_the_top": {"neighbours": {"Al": {"count": 7, "shortest_Å": 2.41, "mean_Å": 2.64}, "Ti": {"count": 3, "shortest_Å": 2.48, "mean_Å": 3.02}}, "charge_e": null, "moment_μB": 0.0, "atoms_near": "Al -2.11 1.17 0.03; Ti 2.10 0.60 -1.16; Al 0.66 -2.37 -0.51; Al -1.97 -1.52 0.54; Al 0.45 -1.51 2.11; Al -0.56 0.84 2.48; Al -0.16 2.45 -1.35; Al -1.36 0.48 -2.51; C 2.61 1.84 0.51; Ti 0.95 2.91 1.17; Ti 2.23 0.76 2.32; Al 2.81 -1.58 0.76; Al -1.47 -2.32 -1.96"}, "moving_most_across_the_top": "the guest", "at_the_end": {"neighbours": {"Al": {"count": 8, "shortest_Å": 2.44, "mean_Å": 2.67}, "Ti": {"count": 4, "shortest_Å": 2.71, "mean_Å": 2.95}}, "charge_e": null, "moment_μB": 0.0}, "jump_Å": 2.26, "neighbours_left_behind": 5, "other_atoms_that_moved_over_1_Å": ["Al 1.7", "Al 1.5"], "band": [[0.0, 0.0], [0.0, 0.11], [0.0, 0.23], [0.4, 0.81], [0.8, 1.03], [1.2, 0.89], [1.3, 0.9], [0.87], [1.8, 0.68], [2.1, 0.53], [2.3, 0.39]], "other_bands'_tops_eV": ["1.05", "1.46", "1.63 (unfinished)", "1.71 (unfinished)"], "moved_with_spin": false, "rise_in_the_cell's_pressure_from_start_to_top_GPa": -0.13}}, {"cell": 2, "took_the_site_of_a_host_atom": "Al", "solution_energy_eV": {"r²SCAN": -0.52, "PBEsol": -0.26, "RPBE": -0.26}, "barrier_eV": {"r²SCAN": 1.17, "PBEsol": 1.11, "RPBE": 1.01}, "top_over_the_element_eV": {"r²SCAN": 0.65, "PBEsol": 0.85, "RPBE": 0.75}, "end_over_start_eV": {"r²SCAN": -0.24, "PBEsol": -0.4, "RPBE": -0.25}, "log10_of_the_hop's_rate_per_s": {"100 °C": {"r²SCAN": -3.0, "PBEsol": -2.1, "RPBE": -0.8, "spread": 2.2}, "400 °C": {"r²SCAN": 4.4, "PBEsol": 4.8, "RPBE": 5.6, "spread": 1.2}}, "in_r²SCAN": {"start's_distance_from_the_void_Å": 3.4, "at_the_start": {"neighbours": {"Al": {"count": 9, "shortest_Å": 2.65, "mean_Å": 2.76}, "Ti": {"count": 3, "shortest_Å": 2.67, "mean_Å": 3.03}}, "charge_e": null, "moment_μB": 0.0, "atoms_near": "Al -0.08 -0.62 -2.58; Ti 1.97 -1.20 1.34; Al -2.29 0.96 -0.99; Al 1.40 1.41 1.82; Al -2.45 -0.68 0.94; Al -0.71 2.60 0.31; Al 0.98 -2.49 -0.85; Al 2.38 -0.24 -1.58; Al 1.71 2.15 -0.83; Al -0.28 -0.27 2.85; Ti -2.08 -2.00 -1.13; Ti -0.39 -2.85 1.68; Al -0.52 2.17 -2.51; Al -2.30 1.46 2.12"}, "host_atoms_displaced_over_1_Å_at_the_start": {"Al": 4}, "rise_in_the_cell's_pressure_on_insertion_GPa": 0.68, "estimated_change_at_a_relaxed_volume_eV": {"solution_energy": -0.02, "barrier": -0.03}, "at_the_top": {"neighbours": {"Al": {"count": 8, "shortest_Å": 2.47, "mean_Å": 2.67}, "Ti": {"count": 2, "shortest_Å": 2.92, "mean_Å": 2.97}}, "charge_e": null, "moment_μB": 0.0, "atoms_near": "Al 1.65 -0.78 -1.66; Al -1.82 -1.01 1.36; Al 0.44 2.42 -0.68; Al -1.21 -1.32 -1.87; Al 0.22 0.83 2.52; Al -1.85 1.79 1.04; Al -1.87 1.36 -1.64; Ti 0.69 -1.75 2.23; Al -0.25 -2.97 -0.03; Ti 2.76 0.53 1.08; Al 0.59 1.28 -2.93; Al 2.85 1.58 -1.46"}, "moving_most_across_the_top": "Al, 2.6 Å from the guest", "at_the_end": {"neighbours": {"Al": {"count": 9, "shortest_Å": 2.52, "mean_Å": 2.7}, "Ti": {"count": 2, "shortest_Å": 2.85, "mean_Å": 3.06}}, "charge_e": null, "moment_μB": 0.0}, "jump_Å": 2.62, "neighbours_left_behind": 7, "other_atoms_that_moved_over_1_Å": ["Al 2.6", "Al 2.3"], "band": [[0.0, 0.0], [0.2, 0.17], [0.5, 0.34], [0.8, 0.62], [1.3, 0.97], [1.6, 1.11], [2.0, 0.92], [2.2, 0.46], [2.5, -0.04], [2.6, -0.15], [2.6, -0.22]], "other_bands'_tops_eV": ["1.67", "2.55 (unfinished)", "3.14 (unfinished)", "3.22 (unfinished)"], "moved_with_spin": false, "rise_in_the_cell's_pressure_from_start_to_top_GPa": 0.42}}, {"cell": 3, "solution_energy_eV": {"r²SCAN": -0.32, "PBEsol": -0.45, "RPBE": -0.25}, "barrier_eV": {"r²SCAN": 1.67, "PBEsol": 1.88}, "top_over_the_element_eV": {"r²SCAN": 1.35, "PBEsol": 1.42, "RPBE": 1.25}, "end_over_start_eV": {"r²SCAN": 0.95, "PBEsol": 1.28, "RPBE": 0.89}, "log10_of_the_hop's_rate_per_s": {"100 °C": {"r²SCAN": -9.7, "PBEsol": -12.4, "RPBE": -7.4, "spread": 5.0}, "400 °C": {"r²SCAN": 0.6, "PBEsol": -0.9, "RPBE": 1.9, "spread": 2.8}}, "in_r²SCAN": {"start's_distance_from_the_void_Å": 1.2, "at_the_start": {"neighbours": {"Al": {"count": 6, "shortest_Å": 2.5, "mean_Å": 2.63}, "C": {"count": 2, "shortest_Å": 2.02, "mean_Å": 2.05}, "Ti": {"count": 5, "shortest_Å": 3.03, "mean_Å": 3.32}}, "charge_e": null, "moment_μB": 0.0, "atoms_near": "C 0.52 0.28 -1.94; C -0.15 1.55 1.39; Al -2.06 0.28 -1.37; Al 2.10 -1.19 -0.73; Al 2.03 0.91 1.20; Al 0.26 -2.46 0.66; Al -2.31 -1.41 0.61; Al -0.57 -0.76 2.76; Ti -2.27 1.12 1.65; C 0.81 2.58 1.71; Ti 2.07 1.87 -1.75; Ti -0.27 -1.30 -3.13; Ti -0.81 3.31 0.32; C 0.89 0.75 -3.25; Ti -0.66 2.11 -2.66; C -3.48 0.11 -0.02; C 1.36 -3.17 -0.99"}, "host_atoms_displaced_over_1_Å_at_the_start": {}, "rise_in_the_cell's_pressure_on_insertion_GPa": 0.23, "estimated_change_at_a_relaxed_volume_eV": {"solution_energy": 0.0, "barrier": -0.09}, "at_the_top": {"neighbours": {"Al": {"count": 7, "shortest_Å": 2.38, "mean_Å": 2.5}, "Ti": {"count": 1, "shortest_Å": 3.29, "mean_Å": 3.29}}, "charge_e": -4.87, "volume_Å³": 41.4, "moment_μB": 0.0, "atoms_near": "Al -1.16 -1.36 -1.57; Al 0.55 2.32 -0.54; Al -0.56 -2.15 1.11; Al 2.46 0.29 0.12; Al -2.05 0.39 1.40; Al 0.62 0.47 -2.45; Al 0.36 1.09 2.38; Ti 1.35 -2.73 -1.25; C -1.70 3.15 0.02"}, "moving_most_across_the_top": "the guest", "at_the_end": {"neighbours": {"Al": {"count": 9, "shortest_Å": 2.42, "mean_Å": 2.69}, "Ti": {"count": 1, "shortest_Å": 2.77, "mean_Å": 2.77}}, "charge_e": null, "moment_μB": 0.0}, "jump_Å": 2.96, "neighbours_left_behind": 9, "other_atoms_that_moved_over_1_Å": ["C 1.2", "C 1.2"], "band": [[0.0, 0.0], [0.1, 0.17], [0.1, 0.6], [0.7, 0.81], [1.3, 0.41], [0.25], [1.8, 0.84], [2.4], [2.7, 1.25], [2.9, 0.95], [3.0, 0.83]], "other_bands'_tops_eV": ["1.68", "1.67 (unfinished)", "3.11 (unfinished)", "3.14 (unfinished)"], "moved_with_spin": false, "rise_in_the_cell's_pressure_from_start_to_top_GPa": 1.57}}, {"cell": 3, "solution_energy_eV": {"r²SCAN": 1.11, "PBEsol": 0.97, "RPBE": 1.0}, "barrier_eV": {"r²SCAN": 1.26, "PBEsol": 1.33, "RPBE": 1.32}, "top_over_the_element_eV": {"r²SCAN": 2.37, "PBEsol": 2.29, "RPBE": 2.32}, "end_over_start_eV": {"r²SCAN": 0.02, "PBEsol": -0.05, "RPBE": 0.11}, "log10_of_the_hop's_rate_per_s": {"100 °C": {"r²SCAN": -4.2, "PBEsol": -5.0, "RPBE": -4.9, "spread": 0.8}, "400 °C": {"r²SCAN": 3.7, "PBEsol": 3.2, "RPBE": 3.3, "spread": 0.5}}, "in_r²SCAN": {"start's_distance_from_the_void_Å": 0.5, "at_the_start": {"neighbours": {"Al": {"count": 5, "shortest_Å": 2.59, "mean_Å": 2.72}, "C": {"count": 2, "shortest_Å": 1.96, "mean_Å": 2.05}, "Ti": {"count": 4, "shortest_Å": 2.47, "mean_Å": 2.61}}, "charge_e": null, "moment_μB": 0.0, "atoms_near": "C -1.17 0.25 -1.55; C -0.17 -0.11 2.13; Ti 0.09 2.04 1.39; Ti -0.70 -2.05 1.21; Al 1.79 0.06 1.87; Al -2.31 -1.07 -0.56; Al 2.31 -0.19 -1.21; Ti 0.07 -1.50 -2.21; Al -2.04 1.78 -0.40; Ti 0.28 1.48 -2.40; Al 1.76 -2.49 -0.25; C -1.29 -0.49 2.96; C 1.41 -0.08 -3.09; Al 2.34 2.55 -0.74; C -1.51 -3.16 -0.67"}, "host_atoms_displaced_over_1_Å_at_the_start": {}, "rise_in_the_cell's_pressure_on_insertion_GPa": 2.3, "estimated_change_at_a_relaxed_volume_eV": {"solution_energy": -0.16, "barrier": 0.1}, "at_the_top": {"neighbours": {"Al": {"count": 4, "shortest_Å": 2.45, "mean_Å": 2.68}, "C": {"count": 3, "shortest_Å": 2.24, "mean_Å": 2.36}, "Ti": {"count": 5, "shortest_Å": 2.55, "mean_Å": 2.86}}, "charge_e": null, "moment_μB": 0.0, "atoms_near": "C -2.08 0.22 -0.81; C 0.14 -0.01 -2.26; Al 1.43 -1.27 -1.53; Al 0.78 -0.17 2.41; Ti -0.80 1.94 1.44; C -1.17 -0.06 2.30; Ti -1.21 -1.62 -1.67; Ti -1.05 1.62 -1.95; Al 1.22 2.47 -0.38; Ti -1.56 -1.99 1.51; Al 0.74 -2.86 0.16; Al 3.36 0.48 -0.53; Ti 1.83 1.05 -2.71; Al -3.40 -1.00 -0.10"}, "moving_most_across_the_top": "the guest", "at_the_end": {"neighbours": {"Al": {"count": 5, "shortest_Å": 2.5, "mean_Å": 2.61}, "C": {"count": 2, "shortest_Å": 2.12, "mean_Å": 2.21}, "Ti": {"count": 7, "shortest_Å": 2.87, "mean_Å": 3.1}}, "charge_e": null, "moment_μB": 0.0}, "jump_Å": 2.49, "neighbours_left_behind": 5, "other_atoms_that_moved_over_1_Å": ["Al 2.4", "Ti 1.3"], "band": [[0.0, 0.0], [0.1, 0.31], [0.4, 1.02], [0.7, 1.09], [1.1], [0.48], [1.6, 0.31], [1.8, 0.38], [2.1, 0.19], [2.4, 0.05], [2.5, -0.12]], "other_bands'_tops_eV": ["1.21", "1.38 (unfinished)", "1.45 (unfinished)", "1.65 (unfinished)"], "moved_with_spin": false, "rise_in_the_cell's_pressure_from_start_to_top_GPa": -0.89}}], "run_times": ["a search for paths on the learned potential PET-MAD-S 1.6 (111 atoms): 6,011 s on 16 vCPUs (Intel Xeon).", "r²SCAN relaxations and elastic bands in our DFT code, for a guest in a void, 12 runs (111 atoms): 48 to 75 s each on one H100.", "searches for saddles and their ends with a learned potential, and not DFT, 6 runs (111 atoms): 116 to 269 s each on one shared H100.", "searches for lower electronic states, and single points in r²SCAN, PBEsol and RPBE, in our DFT code, 7 runs (110 to 111 atoms): 25 to 87 s each on one H100.", "r²SCAN relaxation of an element's crystal in our DFT code (2 atoms): 13 s on 8 vCPUs (AMD EPYC).", "PBEsol relaxation of an element's crystal in our DFT code (2 atoms): 9 s on 8 vCPUs (AMD EPYC).", "RPBE relaxation of an element's crystal in our DFT code (2 atoms): 10 s on 8 vCPUs (AMD EPYC).", "searches for lower electronic states, and single points in r²SCAN, PBEsol and RPBE, in our DFT code, 3 runs (110 atoms): 23 to 27 s each on one H200."]}